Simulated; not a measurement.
{"material": "amorphous Lu₀.₆Si₀.₄O₁.₇ on GaN", "family": "amorphous insulators on GaN and silicon carbide", "design": {"channel": "GaN", "host": "Lu", "guest": "Si", "share": 0.4, "nitrogen": 0}, "what": "one periodic stack of amorphous Lu₀.₆Si₀.₄O₁.₇ and GaN(0001), with two interfaces", "formula": "Ga120Lu24H18N120O77Si16", "method": "Quenched from the melt with the learned potential PET-MAD, and partly relaxed in r²SCAN with the channel's inner planes held. The barriers use this stack's line-up, HSE06 edges for the channel, and dielectric-dependent PBE0 edges for the vibrating glass. The channel is two mirrored halves, whose backs are capped with hydrogen and face each other across a gap.", "check_against_measurements": {"summary": "Barriers for holes were compared with 18 photoemission values from three groups, mostly of simple oxides on GaN. A change of insulator within one group's values was 0.63 eV off, against 1.03 eV for predicting no change, but among the metal oxides alone it was hardly better than predicting no change. Barriers for electrons failed the same check (1.6 eV off, no better than no change), and oxynitrides, the interface's own dipole and the other properties are unchecked.", "properties": {"barrier for holes": {"bar": "missed, with an error in a change of 0.63 eV, where 0.5 was allowed and predicting no change gives 1.03", "least_change_taken_as_resolved": "0.65 eV"}}, "failed": {"barrier for electrons": "an error in a change of 1.63 eV, against a bar of 0.50 and 1.60 for predicting no change"}}, "known_limit": "Against 12 measured cases on GaN and SiC, ten of this method's conduction edges were within about 0.8 eV, as often high as low. MgO's was about 3 eV too low, and that of an oxide of Al and Ti 1.5 eV too high. So a change in the barrier for electrons between insulators was no better than predicting none.", "caveats": ["By our own rule, a cell is partly crystallised if its cations' strongest Bragg peak is over half a perfect crystal's. Glassy ones have 0.15 to 0.4 of it, and some lie between.", "The hybrid's gaps of these glasses can miss those of real films by about 2 eV either way. Silica's is 9.9 eV against a measured 8.9 (Afanas'ev and Stesmans, 2000), and MgO's barriers on GaN are 2.3 eV for holes and 0.1 for electrons, against a measured 1.2 and 2.8 (Supardan and colleagues, 2019)."], "quench_ps": 13.8, "partly_crystallised": false, "strongest_bragg_peak_of_the_cations": 0.259, "barriers_ev": {"electrons": 1.827, "holes": 1.812}, "r2scan_gap_at_one_k_point_ev": 0.722, "largest_force_left_ev_angstrom": 0.079, "structure_from_learned_potential": {"lattice_angstrom": [[9.567, 5.524, 0.0], [-9.567, 5.524, 0.0], [0.0, 0.0, 44.363]], "sites_fractional": [["Ga", 0.9986, 0.506, 0.6344], ["Ga", 0.1653, 0.8383, 0.6296], ["Ga", 0.9984, 0.0056, 0.6314], ["Ga", 0.1693, 0.339, 0.6313], ["Ga", 0.3337, 0.6725, 0.634], ["Ga", 0.3331, 0.1666, 0.6321], ["Ga", 0.4963, 0.5025, 0.6311], ["Ga", 0.6649, 0.8404, 0.6308], ["Ga", 0.5035, 0.0033, 0.6327], ["Ga", 0.6653, 0.3375, 0.6334], ["Ga", 0.8296, 0.67, 0.6283], ["Ga", 0.8377, 0.1739, 0.6314], ["N", 0.1663, 0.6701, 0.6188], ["N", 0.3359, 0.0016, 0.6173], ["N", 0.1683, 0.1697, 0.6176], ["N", 0.3339, 0.5077, 0.6177], ["N", 0.497, 0.835, 0.6175], ["N", 0.4986, 0.3363, 0.6188], ["N", 0.6648, 0.6705, 0.6175], ["N", 0.8314, 0.0043, 0.6172], ["N", 0.6682, 0.1727, 0.6182], ["N", 0.8316, 0.5042, 0.6183], ["N", 0.9961, 0.8359, 0.6175], ["N", 0.003, 0.343, 0.618], ["Ga", 0.1669, 0.6662, 0.5743], ["Ga", 0.3347, 0.0005, 0.5735], ["Ga", 0.1674, 0.1673, 0.5737], ["Ga", 0.3331, 0.5014, 0.5737], ["Ga", 0.4987, 0.8332, 0.5738], ["Ga", 0.5, 0.3334, 0.5741], ["Ga", 0.6658, 0.6671, 0.5731], ["Ga", 0.8329, 0.0007, 0.5734], ["Ga", 0.6667, 0.1672, 0.5741], ["Ga", 0.8334, 0.4994, 0.5737], ["Ga", 0.9999, 0.8341, 0.573], ["Ga", 0.0005, 0.3349, 0.574], ["N", 0.0, 0.5, 0.5595], ["N", 0.1667, 0.8333, 0.5595], ["N", 0.0, 0.0, 0.5595], ["N", 0.1667, 0.3333, 0.5595], ["N", 0.3333, 0.6667, 0.5595], ["N", 0.3333, 0.1667, 0.5595], ["N", 0.5, 0.5, 0.5595], ["N", 0.6667, 0.8333, 0.5595], ["N", 0.5, 0.0, 0.5595], ["N", 0.6667, 0.3333, 0.5595], ["N", 0.8333, 0.6667, 0.5595], ["N", 0.8333, 0.1667, 0.5595], ["Ga", 0.0, 0.5, 0.5154], ["Ga", 0.1667, 0.8333, 0.5154], ["Ga", 0.0, 0.0, 0.5154], ["Ga", 0.1667, 0.3333, 0.5154], ["Ga", 0.3333, 0.6667, 0.5154], ["Ga", 0.3333, 0.1667, 0.5154], ["Ga", 0.5, 0.5, 0.5154], ["Ga", 0.6667, 0.8333, 0.5154], ["Ga", 0.5, 0.0, 0.5154], ["Ga", 0.6667, 0.3333, 0.5154], ["Ga", 0.8333, 0.6667, 0.5154], ["Ga", 0.8333, 0.1667, 0.5154], ["N", 0.1667, 0.6667, 0.5009], ["N", 0.3333, 1.0, 0.5009], ["N", 0.1667, 0.1667, 0.5009], ["N", 0.3333, 0.5, 0.5009], ["N", 0.5, 0.8333, 0.5009], ["N", 0.5, 0.3333, 0.5009], ["N", 0.6667, 0.6667, 0.5009], ["N", 0.8333, 1.0, 0.5009], ["N", 0.6667, 0.1667, 0.5009], ["N", 0.8333, 0.5, 0.5009], ["N", 0.0, 0.8333, 0.5009], ["N", 1.0, 0.3333, 0.5009], ["Ga", 0.1667, 0.6667, 0.4568], ["Ga", 0.3333, 1.0, 0.4568], ["Ga", 0.1667, 0.1667, 0.4568], ["Ga", 0.3333, 0.5, 0.4568], ["Ga", 0.5, 0.8333, 0.4568], ["Ga", 0.5, 0.3333, 0.4568], ["Ga", 0.6667, 0.6667, 0.4568], ["Ga", 0.8333, 1.0, 0.4568], ["Ga", 0.6667, 0.1667, 0.4568], ["Ga", 0.8333, 0.5, 0.4568], ["Ga", 0.0, 0.8333, 0.4568], ["Ga", 1.0, 0.3333, 0.4568], ["N", 0.0, 0.5, 0.4424], ["N", 0.1667, 0.8333, 0.4424], ["N", 0.0, 0.0, 0.4424], ["N", 0.1667, 0.3333, 0.4424], ["N", 0.3333, 0.6667, 0.4424], ["N", 0.3333, 0.1667, 0.4424], ["N", 0.5, 0.5, 0.4424], ["N", 0.6667, 0.8333, 0.4424], ["N", 0.5, 0.0, 0.4424], ["N", 0.6667, 0.3333, 0.4424], ["N", 0.8333, 0.6667, 0.4424], ["N", 0.8333, 0.1667, 0.4424], ["Ga", 0.0, 0.5, 0.3983], ["Ga", 0.1667, 0.8333, 0.3983], ["Ga", 0.0, 0.0, 0.3983], ["Ga", 0.1667, 0.3333, 0.3983], ["Ga", 0.3333, 0.6667, 0.3983], ["Ga", 0.3333, 0.1667, 0.3983], ["Ga", 0.5, 0.5, 0.3983], ["Ga", 0.6667, 0.8333, 0.3983], ["Ga", 0.5, 0.0, 0.3983], ["Ga", 0.6667, 0.3333, 0.3983], ["Ga", 0.8333, 0.6667, 0.3983], ["Ga", 0.8333, 0.1667, 0.3983], ["N", 0.1667, 0.6667, 0.3839], ["N", 0.3333, 1.0, 0.3839], ["N", 0.1667, 0.1667, 0.3839], ["N", 0.3333, 0.5, 0.3839], ["N", 0.5, 0.8333, 0.3839], ["N", 0.5, 0.3333, 0.3839], ["N", 0.6667, 0.6667, 0.3839], ["N", 0.8333, 1.0, 0.3839], ["N", 0.6667, 0.1667, 0.3839], ["N", 0.8333, 0.5, 0.3839], ["N", 0.0, 0.8333, 0.3839], ["N", 1.0, 0.3333, 0.3839], ["H", 0.3333, 1.0, 0.3609], ["H", 0.1667, 0.1667, 0.3609], ["H", 0.3333, 0.5, 0.3609], ["H", 0.5, 0.8333, 0.3609], ["H", 0.6667, 0.6667, 0.3609], ["H", 0.6667, 0.1667, 0.3609], ["H", 0.8333, 0.5, 0.3609], ["H", 0.0, 0.8333, 0.3609], ["H", 1.0, 0.3333, 0.3609], ["Ga", 0.9995, 0.5064, 0.0019], ["Ga", 0.1758, 0.8354, 0.9971], ["Ga", 0.0028, 0.9981, 0.0025], ["Ga", 0.1689, 0.3385, 0.9995], ["Ga", 0.3324, 0.6676, 0.9997], ["Ga", 0.3336, 0.1637, 0.9997], ["Ga", 0.4994, 0.4991, 0.002], ["Ga", 0.6642, 0.8281, 0.9994], ["Ga", 0.5002, 0.9956, 0.9976], ["Ga", 0.6639, 0.3311, 0.0005], ["Ga", 0.8326, 0.6632, 0.9977], ["Ga", 0.8321, 0.1702, 0.999], ["N", 0.1685, 0.6679, 0.0152], ["N", 0.3394, 0.0029, 0.0149], ["N", 0.1684, 0.171, 0.0142], ["N", 0.3341, 0.5012, 0.015], ["N", 0.5009, 0.8313, 0.0138], ["N", 0.4988, 0.3325, 0.0146], ["N", 0.6682, 0.6667, 0.0146], ["N", 0.8313, 0.0002, 0.0125], ["N", 0.6657, 0.1646, 0.0143], ["N", 0.8283, 0.4983, 0.015], ["N", 0.0017, 0.8277, 0.0133], ["N", 0.9999, 0.3353, 0.0131], ["Ga", 0.1676, 0.6679, 0.0585], ["Ga", 0.3343, 0.0001, 0.0581], ["Ga", 0.168, 0.1681, 0.0584], ["Ga", 0.3334, 0.5005, 0.0587], ["Ga", 0.5, 0.8335, 0.058], ["Ga", 0.4998, 0.3327, 0.0585], ["Ga", 0.6677, 0.6671, 0.0584], ["Ga", 0.8324, 0.0, 0.0579], ["Ga", 0.6658, 0.1658, 0.0581], ["Ga", 0.8321, 0.5001, 0.0586], ["Ga", 0.0007, 0.831, 0.0577], ["Ga", 0.0, 0.3335, 0.0581], ["N", 0.0, 0.5, 0.073], ["N", 0.1667, 0.8333, 0.073], ["N", 0.0, 0.0, 0.073], ["N", 0.1667, 0.3333, 0.073], ["N", 0.3333, 0.6667, 0.073], ["N", 0.3333, 0.1667, 0.073], ["N", 0.5, 0.5, 0.073], ["N", 0.6667, 0.8333, 0.073], ["N", 0.5, 0.0, 0.073], ["N", 0.6667, 0.3333, 0.073], ["N", 0.8333, 0.6667, 0.073], ["N", 0.8333, 0.1667, 0.073], ["Ga", 0.0, 0.5, 0.1171], ["Ga", 0.1667, 0.8333, 0.1171], ["Ga", 0.0, 0.0, 0.1171], ["Ga", 0.1667, 0.3333, 0.1171], ["Ga", 0.3333, 0.6667, 0.1171], ["Ga", 0.3333, 0.1667, 0.1171], ["Ga", 0.5, 0.5, 0.1171], ["Ga", 0.6667, 0.8333, 0.1171], ["Ga", 0.5, 0.0, 0.1171], ["Ga", 0.6667, 0.3333, 0.1171], ["Ga", 0.8333, 0.6667, 0.1171], ["Ga", 0.8333, 0.1667, 0.1171], ["N", 0.1667, 0.6667, 0.1315], ["N", 0.3333, 1.0, 0.1315], ["N", 0.1667, 0.1667, 0.1315], ["N", 0.3333, 0.5, 0.1315], ["N", 0.5, 0.8333, 0.1315], ["N", 0.5, 0.3333, 0.1315], ["N", 0.6667, 0.6667, 0.1315], ["N", 0.8333, 1.0, 0.1315], ["N", 0.6667, 0.1667, 0.1315], ["N", 0.8333, 0.5, 0.1315], ["N", 0.0, 0.8333, 0.1315], ["N", 1.0, 0.3333, 0.1315], ["Ga", 0.1667, 0.6667, 0.1756], ["Ga", 0.3333, 1.0, 0.1756], ["Ga", 0.1667, 0.1667, 0.1756], ["Ga", 0.3333, 0.5, 0.1756], ["Ga", 0.5, 0.8333, 0.1756], ["Ga", 0.5, 0.3333, 0.1756], ["Ga", 0.6667, 0.6667, 0.1756], ["Ga", 0.8333, 1.0, 0.1756], ["Ga", 0.6667, 0.1667, 0.1756], ["Ga", 0.8333, 0.5, 0.1756], ["Ga", 0.0, 0.8333, 0.1756], ["Ga", 1.0, 0.3333, 0.1756], ["N", 0.0, 0.5, 0.1901], ["N", 0.1667, 0.8333, 0.1901], ["N", 0.0, 0.0, 0.1901], ["N", 0.1667, 0.3333, 0.1901], ["N", 0.3333, 0.6667, 0.1901], ["N", 0.3333, 0.1667, 0.1901], ["N", 0.5, 0.5, 0.1901], ["N", 0.6667, 0.8333, 0.1901], ["N", 0.5, 0.0, 0.1901], ["N", 0.6667, 0.3333, 0.1901], ["N", 0.8333, 0.6667, 0.1901], ["N", 0.8333, 0.1667, 0.1901], ["Ga", 0.0, 0.5, 0.2342], ["Ga", 0.1667, 0.8333, 0.2342], ["Ga", 0.0, 0.0, 0.2342], ["Ga", 0.1667, 0.3333, 0.2342], ["Ga", 0.3333, 0.6667, 0.2342], ["Ga", 0.3333, 0.1667, 0.2342], ["Ga", 0.5, 0.5, 0.2342], ["Ga", 0.6667, 0.8333, 0.2342], ["Ga", 0.5, 0.0, 0.2342], ["Ga", 0.6667, 0.3333, 0.2342], ["Ga", 0.8333, 0.6667, 0.2342], ["Ga", 0.8333, 0.1667, 0.2342], ["N", 0.1667, 0.6667, 0.2486], ["N", 0.3333, 1.0, 0.2486], ["N", 0.1667, 0.1667, 0.2486], ["N", 0.3333, 0.5, 0.2486], ["N", 0.5, 0.8333, 0.2486], ["N", 0.5, 0.3333, 0.2486], ["N", 0.6667, 0.6667, 0.2486], ["N", 0.8333, 1.0, 0.2486], ["N", 0.6667, 0.1667, 0.2486], ["N", 0.8333, 0.5, 0.2486], ["N", 0.0, 0.8333, 0.2486], ["N", 1.0, 0.3333, 0.2486], ["H", 0.3333, 1.0, 0.2716], ["H", 0.1667, 0.1667, 0.2716], ["H", 0.3333, 0.5, 0.2716], ["H", 0.5, 0.8333, 0.2716], ["H", 0.6667, 0.6667, 0.2716], ["H", 0.6667, 0.1667, 0.2716], ["H", 0.8333, 0.5, 0.2716], ["H", 0.0, 0.8333, 0.2716], ["H", 1.0, 0.3333, 0.2716], ["O", 0.327, 0.682, 0.677], ["Si", 0.6229, 0.6741, 0.6882], ["O", 0.357, 0.1468, 0.8378], ["O", 0.0097, 0.9953, 0.9622], ["O", 0.3932, 0.611, 0.7789], ["O", 0.5862, 0.6733, 0.833], ["O", 0.1691, 0.2932, 0.8181], ["O", 0.8638, 0.1953, 0.6725], ["O", 0.215, 0.7328, 0.7901], ["O", 0.5379, 0.0023, 0.6733], ["O", 0.5177, 0.4182, 0.786], ["O", 0.6485, 0.0927, 0.8544], ["O", 0.4007, 0.3955, 0.7345], ["Lu", 0.3447, 0.325, 0.9305], ["O", 0.7734, 0.6551, 0.8038], ["Si", 0.067, 0.0077, 0.9298], ["O", 0.8795, 0.2475, 0.8225], ["O", 0.64, 0.8154, 0.6724], ["Lu", 0.1552, 0.6986, 0.7018], ["O", 0.8614, 0.8397, 0.7569], ["O", 0.3378, 0.5106, 0.9115], ["Si", 0.2431, 0.5233, 0.938], ["O", 0.5888, 0.3883, 0.8549], ["O", 0.6581, 0.3147, 0.9587], ["Lu", 0.9344, 0.8657, 0.7082], ["Si", 0.4238, 0.2702, 0.8625], ["Lu", 0.6992, 0.1877, 0.6968], ["O", 0.6546, 0.7926, 0.9552], ["O", 0.3457, 0.1351, 0.6726], ["O", 0.6248, 0.6128, 0.9078], ["O", 0.1169, 0.9176, 0.794], ["Lu", 0.3075, 0.9303, 0.8262], ["Lu", 0.6045, 0.6623, 0.7745], ["O", 0.7741, 0.678, 0.6836], ["Lu", 0.2578, 0.3702, 0.7742], ["O", 0.9669, 0.651, 0.9061], ["O", 0.1498, 0.8586, 0.6716], ["Si", 0.5265, 0.3859, 0.7505], ["O", 0.1167, 0.761, 0.8437], ["Lu", 0.8179, 0.5057, 0.7067], ["O", 0.9113, 0.5111, 0.7916], ["Si", 0.2609, 0.6349, 0.7725], ["O", 0.186, 0.1607, 0.7714], ["Lu", 0.8386, 0.2598, 0.8712], ["O", 0.2409, 0.5292, 0.8492], ["O", 0.5007, 0.2262, 0.7447], ["Si", 0.2026, 0.3665, 0.8508], ["Lu", 0.9167, 0.3247, 0.7733], ["O", 0.9833, 0.5533, 0.9631], ["Si", 0.5556, 0.1273, 0.7626], ["O", 0.3492, 0.3736, 0.8617], ["Lu", 0.4635, 0.6308, 0.8746], ["O", 0.5595, 0.6869, 0.7207], ["O", 0.1679, 0.9591, 0.9146], ["Lu", 0.2549, 0.0333, 0.7585], ["O", 0.1235, 0.1672, 0.9148], ["O", 0.4201, 0.0197, 0.7813], ["O", 0.1209, 0.5281, 0.9177], ["O", 0.2801, 0.6649, 0.7353], ["Lu", 0.0213, 0.191, 0.6991], ["O", 0.1925, 0.3771, 0.9574], ["O", 0.6562, 0.154, 0.9108], ["O", 0.4995, 0.5313, 0.6729], ["Si", 0.6454, 0.6432, 0.9447], ["Lu", 0.3768, 0.0199, 0.931], ["O", 0.3181, 0.9278, 0.7147], ["Lu", 0.3144, 0.4923, 0.7055], ["O", 0.5536, 0.8508, 0.8887], ["O", 0.859, 0.4608, 0.8527], ["O", 0.188, 0.3462, 0.6722], ["O", 0.132, 0.4795, 0.7826], ["Lu", 0.0703, 0.563, 0.8295], ["O", 0.5068, 0.5058, 0.9593], ["Si", 0.7379, 0.2573, 0.9387], ["O", 0.836, 0.3441, 0.7292], ["Lu", 0.7098, 0.4175, 0.8148], ["O", 0.8497, 0.0895, 0.8916], ["O", 0.6828, 0.3487, 0.6747], ["O", 0.7849, 0.6459, 0.9565], ["O", 0.8981, 0.1018, 0.7771], ["Si", 0.5141, 0.9453, 0.8663], ["Lu", 0.6892, 0.9772, 0.928], ["Si", 0.7539, 0.7439, 0.8328], ["O", 0.99, 0.0095, 0.6719], ["O", 0.3278, 0.6568, 0.9586], ["Lu", 0.4915, 0.8553, 0.7087], ["O", 0.6564, 0.8827, 0.7703], ["Lu", 0.7523, 0.5234, 0.8888], ["O", 0.9925, 0.707, 0.7284], ["Si", 0.2529, 0.9993, 0.6922], ["O", 0.6811, 0.2206, 0.7858], ["O", 0.8239, 0.71, 0.8609], ["Si", 0.8143, 0.9611, 0.7567], ["Si", 0.9915, 0.5475, 0.9279], ["O", 0.2404, 0.8629, 0.9596], ["O", 0.8209, 0.9073, 0.8225], ["O", 0.5961, 0.0537, 0.7358], ["Lu", 0.0519, 0.0694, 0.8105], ["O", 0.8425, 0.0038, 0.7213], ["O", 0.3388, 0.1687, 0.9582], ["Si", 0.0032, 0.1047, 0.8865], ["O", 0.8477, 0.3956, 0.916], ["O", 0.9933, 0.5468, 0.6748], ["Lu", 0.7115, 0.0321, 0.8139], ["O", 0.4743, 0.8746, 0.8322], ["O", 0.537, 0.9944, 0.9568], ["Lu", 0.9651, 0.7184, 0.7775], ["O", 0.3812, 0.953, 0.8782], ["O", 0.6766, 0.5138, 0.7401], ["O", 0.9329, 0.9342, 0.9064], ["O", 0.423, 0.2368, 0.898], ["O", 0.0652, 0.2759, 0.8716], ["O", 0.8221, 0.1886, 0.9559], ["Lu", 0.0393, 0.8377, 0.8787], ["O", 0.0562, 0.0423, 0.8585], ["O", 0.1527, 0.0235, 0.7158], ["O", 0.1339, 0.3494, 0.7325]]}, "structure_after_r2scan": {"lattice_angstrom": [[9.567, 5.524, 0.0], [-9.567, 5.524, 0.0], [0.0, 0.0, 44.363]], "sites_fractional": [["Ga", 0.9993, 0.5037, 0.6342], ["Ga", 0.1648, 0.8357, 0.6297], ["Ga", 0.9992, 0.0041, 0.6318], ["Ga", 0.1691, 0.3364, 0.6317], ["Ga", 0.3344, 0.6695, 0.6342], ["Ga", 0.3342, 0.1639, 0.6327], ["Ga", 0.4962, 0.4996, 0.6307], ["Ga", 0.665, 0.8376, 0.6306], ["Ga", 0.5031, 0.0, 0.6327], ["Ga", 0.6664, 0.3365, 0.6337], ["Ga", 0.8284, 0.6681, 0.6315], ["Ga", 0.8358, 0.1713, 0.6318], ["N", 0.1673, 0.6686, 0.6187], ["N", 0.3356, 0.9991, 0.6173], ["N", 0.1697, 0.1681, 0.6179], ["N", 0.3336, 0.5047, 0.6176], ["N", 0.4975, 0.8325, 0.6174], ["N", 0.4988, 0.3336, 0.6188], ["N", 0.665, 0.668, 0.6175], ["N", 0.8318, 0.0027, 0.6174], ["N", 0.6672, 0.1709, 0.6183], ["N", 0.8323, 0.5039, 0.6188], ["N", 0.995, 0.8332, 0.618], ["N", 0.0024, 0.3397, 0.6181], ["Ga", 0.1671, 0.6661, 0.5744], ["Ga", 0.3346, 0.0003, 0.5737], ["Ga", 0.1676, 0.1671, 0.574], ["Ga", 0.333, 0.5012, 0.5738], ["Ga", 0.4988, 0.8329, 0.5738], ["Ga", 0.4999, 0.3329, 0.5742], ["Ga", 0.6666, 0.6669, 0.5734], ["Ga", 0.8331, 0.0007, 0.5736], ["Ga", 0.6666, 0.1672, 0.5743], ["Ga", 0.8334, 0.5002, 0.5743], ["Ga", 0.9989, 0.8332, 0.5736], ["Ga", 0.0004, 0.3346, 0.5742], ["N", 0.0, 0.5, 0.5595], ["N", 0.1667, 0.8333, 0.5595], ["N", 0.0, 0.0, 0.5595], ["N", 0.1667, 0.3333, 0.5595], ["N", 0.3333, 0.6667, 0.5595], ["N", 0.3333, 0.1667, 0.5595], ["N", 0.5, 0.5, 0.5595], ["N", 0.6667, 0.8333, 0.5595], ["N", 0.5, 0.0, 0.5595], ["N", 0.6667, 0.3333, 0.5595], ["N", 0.8333, 0.6667, 0.5595], ["N", 0.8333, 0.1667, 0.5595], ["Ga", 0.0, 0.5, 0.5154], ["Ga", 0.1667, 0.8333, 0.5154], ["Ga", 0.0, 0.0, 0.5154], ["Ga", 0.1667, 0.3333, 0.5154], ["Ga", 0.3333, 0.6667, 0.5154], ["Ga", 0.3333, 0.1667, 0.5154], ["Ga", 0.5, 0.5, 0.5154], ["Ga", 0.6667, 0.8333, 0.5154], ["Ga", 0.5, 0.0, 0.5154], ["Ga", 0.6667, 0.3333, 0.5154], ["Ga", 0.8333, 0.6667, 0.5154], ["Ga", 0.8333, 0.1667, 0.5154], ["N", 0.1667, 0.6667, 0.5009], ["N", 0.3333, 1.0, 0.5009], ["N", 0.1667, 0.1667, 0.5009], ["N", 0.3333, 0.5, 0.5009], ["N", 0.5, 0.8333, 0.5009], ["N", 0.5, 0.3333, 0.5009], ["N", 0.6667, 0.6667, 0.5009], ["N", 0.8333, 1.0, 0.5009], ["N", 0.6667, 0.1667, 0.5009], ["N", 0.8333, 0.5, 0.5009], ["N", 0.0, 0.8333, 0.5009], ["N", 1.0, 0.3333, 0.5009], ["Ga", 0.1667, 0.6667, 0.4568], ["Ga", 0.3333, 1.0, 0.4568], ["Ga", 0.1667, 0.1667, 0.4568], ["Ga", 0.3333, 0.5, 0.4568], ["Ga", 0.5, 0.8333, 0.4568], ["Ga", 0.5, 0.3333, 0.4568], ["Ga", 0.6667, 0.6667, 0.4568], ["Ga", 0.8333, 1.0, 0.4568], ["Ga", 0.6667, 0.1667, 0.4568], ["Ga", 0.8333, 0.5, 0.4568], ["Ga", 0.0, 0.8333, 0.4568], ["Ga", 1.0, 0.3333, 0.4568], ["N", 0.0, 0.5, 0.4424], ["N", 0.1667, 0.8333, 0.4424], ["N", 0.0, 0.0, 0.4424], ["N", 0.1667, 0.3333, 0.4424], ["N", 0.3333, 0.6667, 0.4424], ["N", 0.3333, 0.1667, 0.4424], ["N", 0.5, 0.5, 0.4424], ["N", 0.6667, 0.8333, 0.4424], ["N", 0.5, 0.0, 0.4424], ["N", 0.6667, 0.3333, 0.4424], ["N", 0.8333, 0.6667, 0.4424], ["N", 0.8333, 0.1667, 0.4424], ["Ga", 0.0, 0.5, 0.3983], ["Ga", 0.1667, 0.8333, 0.3983], ["Ga", 0.0, 0.0, 0.3983], ["Ga", 0.1667, 0.3333, 0.3983], ["Ga", 0.3333, 0.6667, 0.3983], ["Ga", 0.3333, 0.1667, 0.3983], ["Ga", 0.5, 0.5, 0.3983], ["Ga", 0.6667, 0.8333, 0.3983], ["Ga", 0.5, 0.0, 0.3983], ["Ga", 0.6667, 0.3333, 0.3983], ["Ga", 0.8333, 0.6667, 0.3983], ["Ga", 0.8333, 0.1667, 0.3983], ["N", 0.1667, 0.6667, 0.3839], ["N", 0.3333, 1.0, 0.3839], ["N", 0.1667, 0.1667, 0.3839], ["N", 0.3333, 0.5, 0.3839], ["N", 0.5, 0.8333, 0.3839], ["N", 0.5, 0.3333, 0.3839], ["N", 0.6667, 0.6667, 0.3839], ["N", 0.8333, 1.0, 0.3839], ["N", 0.6667, 0.1667, 0.3839], ["N", 0.8333, 0.5, 0.3839], ["N", 0.0, 0.8333, 0.3839], ["N", 1.0, 0.3333, 0.3839], ["H", 0.3333, 1.0, 0.3609], ["H", 0.1667, 0.1667, 0.3609], ["H", 0.3333, 0.5, 0.3609], ["H", 0.5, 0.8333, 0.3609], ["H", 0.6667, 0.6667, 0.3609], ["H", 0.6667, 0.1667, 0.3609], ["H", 0.8333, 0.5, 0.3609], ["H", 0.0, 0.8333, 0.3609], ["H", 1.0, 0.3333, 0.3609], ["Ga", 0.9995, 0.504, 0.0022], ["Ga", 0.1771, 0.8343, 0.9979], ["Ga", 0.0028, 0.9958, 0.0026], ["Ga", 0.1687, 0.3359, 0.9996], ["Ga", 0.3311, 0.6649, 0.9999], ["Ga", 0.334, 0.1617, 0.9999], ["Ga", 0.499, 0.4965, 0.0022], ["Ga", 0.663, 0.8244, 0.9996], ["Ga", 0.4981, 0.992, 0.9976], ["Ga", 0.6642, 0.3284, 0.0005], ["Ga", 0.8328, 0.6613, 0.9984], ["Ga", 0.8315, 0.1675, 0.9994], ["N", 0.1681, 0.6657, 0.0155], ["N", 0.34, 0.0022, 0.0155], ["N", 0.1681, 0.1686, 0.0142], ["N", 0.3338, 0.4988, 0.0151], ["N", 0.5003, 0.8284, 0.0139], ["N", 0.4996, 0.3307, 0.0147], ["N", 0.6679, 0.6643, 0.0149], ["N", 0.8309, 0.9973, 0.0125], ["N", 0.6652, 0.1622, 0.0145], ["N", 0.8284, 0.4961, 0.0151], ["N", 0.0022, 0.8259, 0.0137], ["N", 1.0, 0.3331, 0.0133], ["Ga", 0.1675, 0.6677, 0.0586], ["Ga", 0.3346, 0.0003, 0.0583], ["Ga", 0.168, 0.1679, 0.0583], ["Ga", 0.3333, 0.5003, 0.0586], ["Ga", 0.4998, 0.8332, 0.0579], ["Ga", 0.4999, 0.3324, 0.0585], ["Ga", 0.6674, 0.6667, 0.0586], ["Ga", 0.8322, 0.9997, 0.0579], ["Ga", 0.6656, 0.1655, 0.058], ["Ga", 0.832, 0.4997, 0.0586], ["Ga", 0.0008, 0.8307, 0.0578], ["Ga", 0.0001, 0.3333, 0.0581], ["N", 0.0, 0.5, 0.073], ["N", 0.1667, 0.8333, 0.073], ["N", 0.0, 0.0, 0.073], ["N", 0.1667, 0.3333, 0.073], ["N", 0.3333, 0.6667, 0.073], ["N", 0.3333, 0.1667, 0.073], ["N", 0.5, 0.5, 0.073], ["N", 0.6667, 0.8333, 0.073], ["N", 0.5, 0.0, 0.073], ["N", 0.6667, 0.3333, 0.073], ["N", 0.8333, 0.6667, 0.073], ["N", 0.8333, 0.1667, 0.073], ["Ga", 0.0, 0.5, 0.1171], ["Ga", 0.1667, 0.8333, 0.1171], ["Ga", 0.0, 0.0, 0.1171], ["Ga", 0.1667, 0.3333, 0.1171], ["Ga", 0.3333, 0.6667, 0.1171], ["Ga", 0.3333, 0.1667, 0.1171], ["Ga", 0.5, 0.5, 0.1171], ["Ga", 0.6667, 0.8333, 0.1171], ["Ga", 0.5, 0.0, 0.1171], ["Ga", 0.6667, 0.3333, 0.1171], ["Ga", 0.8333, 0.6667, 0.1171], ["Ga", 0.8333, 0.1667, 0.1171], ["N", 0.1667, 0.6667, 0.1315], ["N", 0.3333, 1.0, 0.1315], ["N", 0.1667, 0.1667, 0.1315], ["N", 0.3333, 0.5, 0.1315], ["N", 0.5, 0.8333, 0.1315], ["N", 0.5, 0.3333, 0.1315], ["N", 0.6667, 0.6667, 0.1315], ["N", 0.8333, 1.0, 0.1315], ["N", 0.6667, 0.1667, 0.1315], ["N", 0.8333, 0.5, 0.1315], ["N", 0.0, 0.8333, 0.1315], ["N", 1.0, 0.3333, 0.1315], ["Ga", 0.1667, 0.6667, 0.1756], ["Ga", 0.3333, 1.0, 0.1756], ["Ga", 0.1667, 0.1667, 0.1756], ["Ga", 0.3333, 0.5, 0.1756], ["Ga", 0.5, 0.8333, 0.1756], ["Ga", 0.5, 0.3333, 0.1756], ["Ga", 0.6667, 0.6667, 0.1756], ["Ga", 0.8333, 1.0, 0.1756], ["Ga", 0.6667, 0.1667, 0.1756], ["Ga", 0.8333, 0.5, 0.1756], ["Ga", 0.0, 0.8333, 0.1756], ["Ga", 1.0, 0.3333, 0.1756], ["N", 0.0, 0.5, 0.1901], ["N", 0.1667, 0.8333, 0.1901], ["N", 0.0, 0.0, 0.1901], ["N", 0.1667, 0.3333, 0.1901], ["N", 0.3333, 0.6667, 0.1901], ["N", 0.3333, 0.1667, 0.1901], ["N", 0.5, 0.5, 0.1901], ["N", 0.6667, 0.8333, 0.1901], ["N", 0.5, 0.0, 0.1901], ["N", 0.6667, 0.3333, 0.1901], ["N", 0.8333, 0.6667, 0.1901], ["N", 0.8333, 0.1667, 0.1901], ["Ga", 0.0, 0.5, 0.2342], ["Ga", 0.1667, 0.8333, 0.2342], ["Ga", 0.0, 0.0, 0.2342], ["Ga", 0.1667, 0.3333, 0.2342], ["Ga", 0.3333, 0.6667, 0.2342], ["Ga", 0.3333, 0.1667, 0.2342], ["Ga", 0.5, 0.5, 0.2342], ["Ga", 0.6667, 0.8333, 0.2342], ["Ga", 0.5, 0.0, 0.2342], ["Ga", 0.6667, 0.3333, 0.2342], ["Ga", 0.8333, 0.6667, 0.2342], ["Ga", 0.8333, 0.1667, 0.2342], ["N", 0.1667, 0.6667, 0.2486], ["N", 0.3333, 1.0, 0.2486], ["N", 0.1667, 0.1667, 0.2486], ["N", 0.3333, 0.5, 0.2486], ["N", 0.5, 0.8333, 0.2486], ["N", 0.5, 0.3333, 0.2486], ["N", 0.6667, 0.6667, 0.2486], ["N", 0.8333, 1.0, 0.2486], ["N", 0.6667, 0.1667, 0.2486], ["N", 0.8333, 0.5, 0.2486], ["N", 0.0, 0.8333, 0.2486], ["N", 1.0, 0.3333, 0.2486], ["H", 0.3333, 1.0, 0.2716], ["H", 0.1667, 0.1667, 0.2716], ["H", 0.3333, 0.5, 0.2716], ["H", 0.5, 0.8333, 0.2716], ["H", 0.6667, 0.6667, 0.2716], ["H", 0.6667, 0.1667, 0.2716], ["H", 0.8333, 0.5, 0.2716], ["H", 0.0, 0.8333, 0.2716], ["H", 1.0, 0.3333, 0.2716], ["O", 0.3318, 0.674, 0.6768], ["Si", 0.628, 0.666, 0.6869], ["O", 0.3516, 0.1258, 0.8391], ["O", 0.0099, 0.9835, 0.9625], ["O", 0.4002, 0.5937, 0.7779], ["O", 0.5892, 0.6577, 0.8352], ["O", 0.1748, 0.2779, 0.8184], ["O", 0.8526, 0.1882, 0.6727], ["O", 0.2298, 0.7222, 0.7903], ["O", 0.5362, 0.9933, 0.6731], ["O", 0.5263, 0.3968, 0.7851], ["O", 0.6561, 0.0797, 0.8547], ["O", 0.4126, 0.3879, 0.7342], ["Lu", 0.3474, 0.3173, 0.9298], ["O", 0.7707, 0.6379, 0.8037], ["Si", 0.0685, 0.9949, 0.9302], ["O", 0.884, 0.2355, 0.8221], ["O", 0.6419, 0.808, 0.6721], ["Lu", 0.164, 0.6929, 0.7015], ["O", 0.8657, 0.8265, 0.7559], ["O", 0.3409, 0.504, 0.9121], ["Si", 0.2438, 0.5147, 0.9382], ["O", 0.5892, 0.3668, 0.8546], ["O", 0.6602, 0.308, 0.9588], ["Lu", 0.942, 0.8605, 0.7072], ["Si", 0.4241, 0.2521, 0.8629], ["Lu", 0.6866, 0.1801, 0.6972], ["O", 0.6543, 0.7835, 0.9554], ["O", 0.3515, 0.131, 0.673], ["O", 0.6268, 0.6, 0.9081], ["O", 0.1084, 0.8892, 0.7951], ["Lu", 0.3123, 0.9139, 0.8266], ["Lu", 0.611, 0.6483, 0.7717], ["O", 0.7809, 0.6724, 0.6804], ["Lu", 0.2654, 0.3507, 0.7743], ["O", 0.9657, 0.6404, 0.9066], ["O", 0.1535, 0.8534, 0.6718], ["Si", 0.5381, 0.3746, 0.7493], ["O", 0.1277, 0.7463, 0.8456], ["Lu", 0.8291, 0.4978, 0.7069], ["O", 0.9151, 0.496, 0.7913], ["Si", 0.2683, 0.6195, 0.7723], ["O", 0.2042, 0.1428, 0.7734], ["Lu", 0.8445, 0.2492, 0.871], ["O", 0.2441, 0.5141, 0.8495], ["O", 0.525, 0.2223, 0.7412], ["Si", 0.2063, 0.3516, 0.8509], ["Lu", 0.9243, 0.3111, 0.7734], ["O", 0.9857, 0.5447, 0.963], ["Si", 0.5605, 0.1161, 0.7618], ["O", 0.3497, 0.356, 0.8635], ["Lu", 0.4653, 0.6219, 0.875], ["O", 0.5718, 0.6788, 0.7202], ["O", 0.1691, 0.9438, 0.9159], ["Lu", 0.2441, 0.9959, 0.759], ["O", 0.1268, 0.1547, 0.9153], ["O", 0.4237, 0.0155, 0.781], ["O", 0.1223, 0.5197, 0.9176], ["O", 0.284, 0.6499, 0.735], ["Lu", 0.0127, 0.1869, 0.699], ["O", 0.1931, 0.3686, 0.9575], ["O", 0.657, 0.145, 0.9109], ["O", 0.5017, 0.5229, 0.6727], ["Si", 0.647, 0.6343, 0.9448], ["Lu", 0.3835, 0.0169, 0.9306], ["O", 0.3234, 0.9189, 0.7145], ["Lu", 0.3177, 0.4795, 0.7062], ["O", 0.558, 0.8415, 0.8896], ["O", 0.8635, 0.4492, 0.8525], ["O", 0.1834, 0.3418, 0.6725], ["O", 0.1395, 0.4655, 0.783], ["Lu", 0.0757, 0.5504, 0.8295], ["O", 0.5079, 0.4988, 0.9597], ["Si", 0.7385, 0.2488, 0.9387], ["O", 0.8417, 0.3325, 0.7286], ["Lu", 0.7113, 0.398, 0.8143], ["O", 0.8551, 0.0822, 0.8935], ["O", 0.6837, 0.3484, 0.6751], ["O", 0.7859, 0.6396, 0.9575], ["O", 0.9074, 0.0873, 0.7774], ["Si", 0.5202, 0.9345, 0.8666], ["Lu", 0.6912, 0.9685, 0.9287], ["Si", 0.7554, 0.7286, 0.8327], ["O", 0.9945, 0.0106, 0.6722], ["O", 0.3254, 0.6473, 0.9591], ["Lu", 0.4995, 0.8447, 0.7077], ["O", 0.6627, 0.869, 0.7706], ["Lu", 0.754, 0.5116, 0.8879], ["O", 0.9989, 0.6984, 0.7278], ["Si", 0.259, 0.9936, 0.6923], ["O", 0.6859, 0.2044, 0.7854], ["O", 0.8307, 0.6989, 0.8605], ["Si", 0.8198, 0.9486, 0.7567], ["Si", 0.9917, 0.5368, 0.9278], ["O", 0.2562, 0.8643, 0.9617], ["O", 0.8244, 0.8926, 0.8227], ["O", 0.5996, 0.0368, 0.736], ["Lu", 0.0573, 0.0521, 0.8112], ["O", 0.8468, 0.9931, 0.7214], ["O", 0.3406, 0.1638, 0.9586], ["Si", 0.0056, 0.0922, 0.8871], ["O", 0.8494, 0.3855, 0.9161], ["O", 0.9996, 0.5418, 0.6747], ["Lu", 0.7166, 0.0186, 0.8137], ["O", 0.4807, 0.8622, 0.8327], ["O", 0.5433, 0.9913, 0.9574], ["Lu", 0.9559, 0.6968, 0.7765], ["O", 0.3872, 0.9423, 0.8784], ["O", 0.6889, 0.5099, 0.7403], ["O", 0.9357, 0.9222, 0.9066], ["O", 0.4256, 0.2214, 0.8987], ["O", 0.0684, 0.2634, 0.872], ["O", 0.8241, 0.1832, 0.9564], ["Lu", 0.0452, 0.8261, 0.8788], ["O", 0.0585, 0.0305, 0.859], ["O", 0.157, 0.0131, 0.7161], ["O", 0.1401, 0.3324, 0.7334]]}, "definitions": "The barrier for holes is the channel's valence edge less the insulator's, and that for electrons is the insulator's conduction edge less the channel's. By our own rule, the glass's valence edge passes over one filled level for every 20 anions, which in oxides usually puts it 0.2 to 0.7 eV under the highest, and with nitrogen can put it further. Its conduction edge passes over up to as many empty levels that are spread over fewer than ten atoms.", "run_times": ["r²SCAN and HSE06 on the channel's crystal (4 atoms): 11 s on 16 vCPUs (Intel Xeon).", "melt, quench and vibrations of the glass with PET-MAD, 6 runs (108 atoms): 1,813 to 1,977 s each on 4 vCPUs (AMD EPYC, Intel Xeon).", "r²SCAN relaxation of the glass in the DFT code, 6 runs (108 atoms): 291 to 791 s each on 16 vCPUs (AMD EPYC).", "levels of the glass in the DFT code, once with HSE06 and twice with dielectric-dependent PBE0, 6 runs (108 atoms): 370 to 721 s each on 16 vCPUs (AMD EPYC, Intel Xeon).", "melt and quench of the insulator on the channel with PET-MAD, 10 runs (285 atoms): 726 to 1,690 s each on 16 vCPUs (AMD EPYC, Intel Xeon).", "r²SCAN relaxation of the stack in the DFT code, 10 runs (375 atoms): 449 to 918 s each on 16 vCPUs (AMD EPYC, Intel Xeon)."]}